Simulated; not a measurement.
{"formula": "CsNaMoO4·2H2O", "space_group": "P2_12_12_1", "property": "band gap", "method": {"name": "HSE06, without phonons or spin–orbit coupling, but for the values that name the coupling", "program": "dft"}, "notes": ["HSE06's band edges were sought on its k-mesh, at points where the ground state's bands lie at or near their edges, and where its own levels pointed to a narrower gap. So a place that symmetry doesn't fix is usually taken from those bands, and is only rough.", "Coordinates of k are in the reciprocal axes of the conventional cell."], "values": {"band_gap_eV": 6.22, "gap_type": "indirect", "valence_top_at": "near k = (0.33, 0, 0)", "conduction_bottom_at": "Γ", "least_direct_gap_eV": 6.25, "least_direct_gap_at": "Γ", "band_gap_with_spin_orbit_eV": 6.22}, "structure": {"cell": {"a": 6.356, "b": 8.594, "c": 13.627}, "sites": [["Cs", "4a", 0.0659, 0.1442, 0.1406], ["Na", "4a", 0.1318, 0.2405, 0.4934], ["Mo", "4a", 0.0604, 0.089, 0.8608], ["O", "4a", 0.0395, 0.2675, 0.9246], ["O", "4a", 0.1001, 0.9396, 0.9478], ["O", "4a", 0.1209, 0.578, 0.9121], ["O", "4a", 0.1303, 0.707, 0.1288], ["O", "4a", 0.1766, 0.5569, 0.7056], ["O", "4a", 0.2262, 0.9004, 0.2782], ["H", "4a", 0.1332, 0.5848, 0.8407], ["H", "4a", 0.0909, 0.4671, 0.9228], ["H", "4a", 0.1709, 0.7801, 0.181], ["H", "4a", 0.1825, 0.6065, 0.1527]], "relaxed_in": "r²SCAN", "starting_structure": "a measured one from the Crystallography Open Database"}, "ground_state": {"method": "r²SCAN", "program": "dft", "energy_above_hull_meV_per_atom": 0, "band_gap_eV": 5.11, "magnetic_order": "none"}, "notes_on_the_results": {"notes": ["Spin–orbit coupling doesn't change the gap in r²SCAN on this structure, and so is taken not to change HSE06's."], "on_the_method": {"known_error": "In our tests on 35 oxides of early transition metals to which it gave over 4 eV, HSE06's gap was always wider than the measured one, mostly an edge of absorption, by 1.0 eV on average."}}, "run_times": {"this_property": ["HSE06 single point with band energies (52 atoms, 8 k-points, bands at 7 k-points): 43 s on 32 vCPUs (AMD EPYC).", "r²SCAN+SOC single point with band energies (52 atoms, 18 k-points, with a search for the band edges over many further k-points): 5.4 min on 16 vCPUs (AMD EPYC).", "Together these used 1.8 vCPU-hours.", "Of these, the runs added for a study of the band edges with spin–orbit coupling (methods run: r²SCAN+SOC) used 86 vCPU-minutes.", "A calculation may also rest on runs that weren't added for it."]}}